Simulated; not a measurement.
{"formula": "La2Au4GaAl3", "space_group": "P-4m2", "property": "plasma frequency and Fermi velocity", "method": {"name": "r²SCAN", "program": "The DFT code and BoltzTraP2 26.3.1", "known_error": "In our tests on 28 metals, its plasma frequencies missed the measured ones by 13% in the median and were mostly too high, most of all in the magnets Fe and FeSn, at 1.7 and 2.6 times the measured."}, "notes": ["BoltzTraP2 interpolated the bands from 1560 irreducible k-points. The sums over the Fermi surface are at 300 K, without spin–orbit coupling. The plasma frequency is Drude's, unscreened. All electrons are taken to have one mean free path λ, which isn't calculated. Correlations that make electrons heavier are left out."], "values": {"plasma_frequency_eV": 4.8, "rms_fermi_velocity_1e5_m_per_s": 5.82, "resistivity_times_mean_free_path_1e-16_ohm_m2": 13.3, "lowest_plasma_frequency_eV": 3.33, "highest_plasma_frequency_eV": 5.39, "resistivity_times_mean_free_path_along_best_axis_1e-16_ohm_m2": 10.9, "resistivity_times_mean_free_path_along_worst_axis_1e-16_ohm_m2": 23.6}, "structure": {"cell": {"a": 4.463, "c": 10.442}, "sites": [["La", "2g", 0, 0.5, 0.2521], ["Au", "1a", 0, 0, 0], ["Au", "1b", 0.5, 0.5, 0], ["Au", "2g", 0, 0.5, 0.6306], ["Ga", "1c", 0.5, 0.5, 0.5], ["Al", "1d", 0, 0, 0.5], ["Al", "2g", 0, 0.5, 0.8727]], "relaxed_in": "r²SCAN", "starting_structure": "a calculated one from the Alexandria database"}, "ground_state": {"method": "r²SCAN", "program": "dft", "energy_above_hull_meV_per_atom": 8, "magnetic_order": "none"}, "notes_on_the_results": {"notes": ["The plasma frequency is 5.39 eV in the ab plane and 3.33 along c, with a root mean square of 4.80. On their own k-mesh, these sums have 0.54 states per eV and atom at the Fermi level.", "The resistivity times λ is 10.9 × 10⁻¹⁶ Ω m² in the ab plane and 23.6 along c, with a harmonic mean of 13.3."]}, "run_times": {"this_property": ["r²SCAN single point with band energies (10 atoms, 256 k-points, bands at 50 k-points): 33 s on 4 vCPUs (AMD EPYC).", "r²SCAN single point with band energies, 9 runs (10 atoms, 256 k-points): from 14 s (bands at 105 k-points) to 40 s (bands at 320 k-points) on 16 vCPUs (AMD EPYC), summing to 4.5 min.", "BoltzTraP2, band interpolation and Boltzmann transport, 5 runs (10 atoms, 6 bands): from 5 s (50 irreducible k-points) to 20 s (1,560 irreducible k-points) on 4 vCPUs (Intel Xeon), summing to 49 s.", "Together these used 77 vCPU-minutes."]}}